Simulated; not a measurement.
{"property": "XPS core-level shifts at a defect", "host": "crystalline InGaZnO₄, with Ga and Zn ordered in rows", "formula": "InGaZnO4", "space_group": "P2/m", "defect": "Mg on a site of Zn", "symbol": "Mg_Zn(0)", "charge": 0, "series": ["Core-level shifts of the host's atoms around a guest on a site of Zn in crystalline InGaZnO₄, with Ga and Zn ordered in rows"], "method": "Every value is calculated by DFT, and not measured, in the plane-wave PAW program VASP 6.6.1. The cell has 168 sites, on a lattice from r²SCAN in our DFT code, with one mean-value k-point, a cutoff of 410 eV, a finer grid for the density than usual and the PAW files Ga_d_GW, In_d, Mg_GW, O and Zn. The start is the lowest state of this charge in an earlier search of many sites, shapes and spins, in r²SCAN and HSE06. Its relaxation is in the meta-GGA r²SCAN, as a closed shell. That state's bonds, charges and core levels are used to choose at most three atoms, within 5.5 Å of the defect. On that structure, r²SCAN, the screened hybrid HSE06 and the GGA PBEsol give each one's binding energy as the difference of two total energies (ΔSCF), without and with a whole core hole. Its electron leaves the cell, the valence electrons relax, and the atoms and the other core electrons are held. The hole has no spin, and there is no spin–orbit coupling. Such an energy holds a constant of the PAW file, so only its shift is given, from a reference in the same supercell. Our own code aligns each cell with the perfect one by its far atoms' core levels, and takes out the potential of a charged defect's images, as Kumagai and Oba's point charges (Phys. Rev. B 89, 195205) in the crystal's calculated static permittivity. Bader charges are from critic2, with the smooth valence density summed in the whole density's basins, so they can differ from all-electron ones. The warm-ups start from neutral atoms' density, which in a charged cell draws a harmless warning from VASP's mixer (BRMIX).", "definitions": "A positive shift is to a higher binding energy. It's that between two peaks of one sample, with one Fermi level, in the limit of few defects. A defect that moves the Fermi level also moves all the peaks together, which isn't counted. A charged defect's own potential is counted, with no screening by free carriers or by a nearby defect of the other sign. The initial-state part is from the Kohn–Sham core level in the ground state, and the screening part is the rest, which is negative where the electrons screen the hole better than at the reference. The final state is the one that an SCF with a closed shell reached, and there are no satellites, widths or intensities. Few atoms lie beside a dilute defect, so a shift doesn't show that its peak could be seen. A small v is a vacancy.", "lab_check": "This method missed its lab check, whose mark was a mean miss of 25%. On 36 shifts of a host's atom with one or two known bonds changed, r²SCAN's mean miss was 0.63 eV, or 56% of the measured shifts' mean size (59% in HSE06 and 52% in PBEsol). Of the 34 that were measured at 0.3 eV or more, it gave 33 the right sign and 1 almost no shift, but it gave the smaller shift of Si–H in silicon the wrong sign. All are lines of O, C, Si, Ge or As, so no metal's line was checked, and none was measured at a lone defect in a bulk crystal. They are of the same bond at a surface, at an interface or in a film, where its strain, screening and charge differ. Our shift was too large in 13 of the 14 where our defect was charged (mostly O–H), and too small in 15 of the 22 where it was neutral. On 6 shifts between two forms of a guest, mostly in heavily doped or implanted samples, r²SCAN's mean miss was 2.55 eV (89%), with every sign right. Most of that miss is from two shifts in SiO₂ between forms of opposite charge, which it made about 2.5 times too large.", "known_error": "In our tests in r²SCAN, a cell about twice as large moved 35 shifts at 16 charged defects by a mean 0.02 eV (1.5% of their mean size) and at most 0.08, and 12 shifts at 6 neutral ones by a mean 0.04 eV (6%) and at most 0.15, at a deep defect in silicon. A cutoff of 600 eV with harder PAW files for the light elements moved 20 shifts by a mean 0.01 eV (0.7%). Like atoms' core levels in the perfect cells differ by up to 0.04 eV, and mostly by under 0.01, so a shift of under 0.1 eV means little. Searching 61 defects again, with three times the random moves, found a lower state at 7 of their 183 stable charges (4%).", "notes": ["Mg's own line isn't given, as this defect is the reference for Mg's other forms in this crystal."], "lines": [{"line": "O 1s", "atom": "O3", "which": "the O whose bonds the defect changes most, or one of several such, which is on or near a site of its own, 2.0 Å from the nearest part of the defect", "neighbours_in_r²SCAN": "2 Ga at 1.87 to 2.16 Å, 1 Mg at 1.97 Å and 1 Zn at 1.98 Å", "Bader_charge_in_r²SCAN_e": -1.38, "against": "the line of O on the same kind of site in the perfect crystal", "shift_eV": {"r²SCAN": -0.1, "HSE06": -0.11, "PBEsol": -0.13}, "shift_from_the_mean_line_of_all_its_sites_eV": {"r²SCAN": -0.03, "HSE06": -0.05, "PBEsol": -0.03}, "agreement_between_methods": "The three methods don't settle the sign, as at least one is within 0.1 eV of zero. They span 0.03 eV, or 26% of their mean size.", "parts_in_r²SCAN_eV": {"initial_state": -0.27, "screening": 0.17}, "alignment_and_images_included_in_r²SCAN_eV": 0.01, "reference_sites_in_r²SCAN": [{"is_this_atom's": true, "share": 0.25, "neighbours": "2 Ga at 1.88 to 2.15 Å and 2 Zn at 1.97 to 1.98 Å", "Bader_charge_e": -1.3, "shift_from_the_mean_eV": 0.07}, {"share": 0.25, "neighbours": "2 Ga at 1.89 to 1.90 Å and 2 Zn at 1.99 to 2.34 Å", "Bader_charge_e": -1.3, "shift_from_the_mean_eV": 0.27}, {"share": 0.25, "neighbours": "1 Zn at 1.98 Å and 3 In at 2.15 to 2.17 Å", "Bader_charge_e": -1.28, "shift_from_the_mean_eV": -0.24}, {"share": 0.25, "neighbours": "1 Ga at 1.94 Å and 3 In at 2.21 to 2.23 Å", "Bader_charge_e": -1.3, "shift_from_the_mean_eV": -0.1}]}, {"line": "Zn 2p", "atom": "Zn9", "which": "of the Zn at and around the defect, the one with the largest initial-state shift, which is on or near a site of its own, 3.2 Å from the nearest part of the defect", "neighbours_in_r²SCAN": "5 O at 1.97 to 2.36 Å", "Bader_charge_in_r²SCAN_e": 1.33, "against": "the line of Zn in the perfect crystal", "shift_eV": {"r²SCAN": 0.05, "HSE06": 0.05, "PBEsol": 0.04}, "agreement_between_methods": "The three methods agree that it's within 0.1 eV of zero. They span 0.01 eV.", "parts_in_r²SCAN_eV": {"initial_state": 0.05, "screening": 0.0}, "alignment_and_images_included_in_r²SCAN_eV": 0.01, "reference_sites_in_r²SCAN": [{"neighbours": "5 O at 1.97 to 2.34 Å", "Bader_charge_e": 1.33}]}], "structure_in_r²SCAN": {"shape": "One Mg lies on a 5-fold site of Zn, with 5 O at 1.97 to 2.21 Å.", "largest_force_eV_per_Å": 0.03, "triplet_above_the_closed_shell_at_this_structure_and_k_point_eV": 2.63, "nearest_and_most_shifted_atoms": {"columns": "atom, x, y and z (Å from the defect's middle), Bader charge (e), and initial-state shift (eV; Ga 2p, In 3d, O 1s and Zn 2p) from its own site in the perfect crystal, or for one of the defect's own atoms from its reference", "rows": ["Mg1 0.000 0.000 0.000 +1.67 –", "O2 1.711 -0.916 0.314 -1.38 -0.27", "O3 0.062 1.940 0.312 -1.38 -0.27", "O4 -1.707 -0.986 0.195 -1.37 -0.24", "O5 -0.021 -0.012 -1.992 -1.35 -0.24", "O6 0.068 0.042 2.211 -1.34 +0.07", "Ga7 1.690 -0.927 2.477 +1.92 +0.05", "Ga8 0.040 1.933 2.476 +1.92 +0.05", "Zn9 -1.642 -0.950 2.553 +1.33 +0.05", "Zn10 1.656 -2.853 -0.055 +1.33 +0.00", "Zn11 -1.645 2.863 -0.059 +1.33 +0.00", "Ga12 3.315 0.006 0.031 +1.93 -0.03", "Ga13 1.662 2.871 0.031 +1.93 -0.03", "Ga14 -3.327 -0.022 0.004 +1.92 -0.01", "Ga15 -1.683 -2.870 0.005 +1.92 -0.01", "In16 1.647 -0.946 -3.022 +1.93 -0.01"]}, "primitive_cell_Å": ["6.6346 0.0248 0.0275", "-1.6479 2.8543 0.0000", "1.6985 0.9806 8.6074"], "supercell_matrix": [[-2, -3, 1], [0, 3, -1], [-1, -3, -1]], "nearest_image_Å": 13.2}, "run_times": ["r²SCAN relaxation in VASP, with core levels and a triplet's single point (168 atoms): 2,142 s on 16 vCPUs (AMD EPYC).", "r²SCAN relaxation of the perfect cell in VASP, with core levels (168 atoms): 1,183 s on 16 vCPUs (AMD EPYC).", "r²SCAN single point in VASP, and its Bader charges in critic2, 2 runs (168 atoms): 760 to 1,056 s each on 16 vCPUs (AMD EPYC, Intel Xeon).", "r²SCAN single points without a core hole and with each, in VASP, from a semilocal warm-up, 3 runs (168 atoms): 1,094 to 2,516 s each on 16 vCPUs (AMD EPYC, Intel Xeon).", "HSE06 single point without a core hole, in VASP, from a semilocal warm-up, 2 runs (168 atoms): 2,584 to 3,777 s each on 16 vCPUs (AMD EPYC, Intel Xeon).", "HSE06 single point with a core hole, in VASP, from a semilocal warm-up, 7 runs (168 atoms): 2,747 to 3,558 s each on 16 vCPUs (AMD EPYC, Intel Xeon).", "PBEsol single points without a core hole and with each, in VASP, from a semilocal warm-up, 3 runs (168 atoms): 739 to 3,202 s each on 16 vCPUs (AMD EPYC).", "PBEsol single point without a core hole, in VASP, from a semilocal warm-up (168 atoms): 293 s on 16 vCPUs (AMD EPYC)."]}